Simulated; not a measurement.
{"formula": "Zn4MnO5", "space_group": "P3m1", "property": "electronic permittivity and Born charges", "method": {"name": "HSE06 perturbation theory, with the ions held, on the structure from r²SCAN+U (U = 1.7 eV on Mn), in its magnetic order and averaged over that order's domains", "program": "dft", "known_error": "In our tests of HSE06 on 15 magnetic insulators, beside four in which it gave no value or didn't finish, the electronic permittivity was typically 6% from the measured one, and no crystal's mean error was much over 10%, except in two compounds of Eu, whose values were 20 and 51% too high."}, "notes": ["The structure's stability wasn't tested in HSE06.", "The remaining notes are on the crystal's structure and ground state.", "A non-collinear magnetic order, of which none was calculated, may be lower.", "In our tests on oxides of divalent Mn or Ni, the gap in r²SCAN with a U was mostly too narrow, by up to 1.8 eV.", "r²SCAN+U can choose the wrong magnetic order, or give one to a crystal that really has none."], "caution": "Some of these results are doubtful; see the notes after them.", "structure": {"cell": {"a": 3.252, "c": 26.411}, "sites": [["Zn", "1a", 0, 0, 0], ["Zn", "1a", 0, 0, 0.1965], ["Zn", "1a", 0, 0, 0.3929], ["Zn", "1a", 0, 0, 0.5893], ["Zn", "1a", 0, 0, 0.7946], ["Zn", "1b", "1/3", "2/3", 0.0982], ["Zn", "1b", "1/3", "2/3", 0.2947], ["Zn", "1b", "1/3", "2/3", 0.4912], ["Mn", "1b", "1/3", "2/3", 0.6917], ["Mn", "1b", "1/3", "2/3", 0.897], ["O", "1a", 0, 0, 0.1216], ["O", "1a", 0, 0, 0.3181], ["O", "1a", 0, 0, 0.5145], ["O", "1a", 0, 0, 0.7201], ["O", "1a", 0, 0, 0.9254], ["O", "1b", "1/3", "2/3", 0.0234], ["O", "1b", "1/3", "2/3", 0.2199], ["O", "1b", "1/3", "2/3", 0.4163], ["O", "1b", "1/3", "2/3", 0.6131], ["O", "1b", "1/3", "2/3", 0.8184]], "relaxed_in": "r²SCAN+U (U = 1.7 eV on Mn)", "starting_structure": "a calculated one from the Materials Project"}, "values": {"electronic_permittivity": null, "refractive_index": null, "principal_refractive_indices": null, "birefringence": null, "reflectance_below_the_gap": null, "electronic_polarisability_Å3_per_formula_unit": null, "electronic_permittivity_tensor": null, "born_charges_e": null}, "ground_state": {"method": "r²SCAN+U", "program": "dft", "energy_above_hull_meV_per_atom": 8, "magnetic_order": "antiferromagnetic"}, "notes_on_the_results": {"notes": ["The numbers that follow are only as calculated, and are too unsure to count as results. The response to a field didn't converge with the k-points of our usual mesh, and a run on a finer one gave no result.", "Electronic permittivity ε∞, with the ions held: 3.80 in the plane of a and b and 3.82 along c, with a mean of 3.81. Well below the gap and above the vibrations, the mean gives a refractive index of 1.952, and the birefringence is 0.005, with the higher index for a field along c.", "Born charges in e, as means over directions, with their range over an element's sites: Zn +2.09 to +2.11, Mn +2.05 to +2.06, O −2.10 to −2.06.", "Where the gap without exact exchange is narrow or closed, as it is here, HSE06's electronic permittivity can be far off.", "The remaining notes are on the crystal's structure and ground state.", "In its magnetic order, a distortion shifts atoms by up to 0.05 Å, which is averaged out in the structure that is given."]}, "run_times": {"this_property": ["HSE06 single point (80 atoms, 12 k-points, spin-polarised): 8.2 min on 16 vCPUs (Intel Xeon).", "HSE06 DFPT permittivity and Born charges with their ground state (80 atoms, 12 k-points, spin-polarised): 6.6 h on 32 vCPUs (Intel Xeon).", "PBEsol+U single point, 3 runs (80 atoms, spin-polarised): from 29 s (12 k-points) to 99 s (40 k-points) on 16 vCPUs (Intel Xeon), summing to 2.8 min.", "PBEsol+U search for the lowest filling of the orbitals (80 atoms, 9 k-points, spin-polarised, light settings): 53 s on 16 vCPUs (AMD EPYC).", "PBEsol+U single point with band energies, 2 runs (80 atoms, 40 k-points, spin-polarised): 5.7 min (bands at 33 k-points) and 8.4 min (bands at 66 k-points) on 16 vCPUs (Intel Xeon).", "HSE06 DFPT permittivity and Born charges with their ground state, out of memory (80 atoms, 36 k-points, spin-polarised): 2.7 h on 32 vCPUs (AMD EPYC).", "Together these used 306 vCPU-hours."]}}